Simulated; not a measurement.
{"formula": "FeZrSbO6", "space_group": "P312", "property": "dielectric response", "method": {"name": "r²SCAN+U (U = 2.5 eV on Fe) finite displacements for the vibrations and the Born charges, by forces and Berry phases, and HSE06 perturbation theory for the electronic permittivity, at 0 K, in its magnetic order", "program": "dft", "known_error": "In our tests of this method on magnetic insulators in which HSE06 gave a value, most of them with a U, the electronic permittivity was typically 5% from the measured one (12 crystals, whose mean errors reached 10%), and the static one typically 7% (15, many measured at room temperature, whose mean errors reached 21%)."}, "notes": ["Perturbation theory here doesn't take r²SCAN with spin, so the electronic permittivity is HSE06's, on the same structure.", "The indices and the reflectance, at normal incidence, hold well below the gap and above the vibrations, and the polarisability is by Clausius and Mossotti's relation. A single permittivity is a mean over directions, and the single index and the reflectance follow from the mean electronic permittivity. The principal indices are listed lowest first, and the birefringence is their spread.", "Tensors have x along a and y in the plane of a and b, and a Born tensor is that of the atom at its site's listed position, with a row for each direction of the field.", "The listed frequencies are harmonic, at Γ and transverse, with each degenerate set given once. Stability away from Γ wasn't calculated.", "The static permittivity is for a cell that keeps its shape, so it leaves out any part from a piezoelectric strain.", "The values leave out spin–orbit coupling.", "The remaining notes are on the crystal's structure and ground state.", "In our tests on oxides, the gap in r²SCAN with a U missed measured ones by 0.5 eV on average, and was about as often too wide as too narrow.", "r²SCAN+U can choose the wrong magnetic order, or give one to a crystal that really has none."], "structure": {"cell": {"a": 5.119, "c": 4.589}, "sites": [["Fe", "1a", 0, 0, 0], ["Zr", "1d", "1/3", "2/3", 0.5], ["Sb", "1e", "2/3", "1/3", 0], ["O", "6l", 0.3395, 0.011, 0.2357]], "relaxed_in": "r²SCAN+U (U = 2.5 eV on Fe)", "starting_structure": "a calculated one, made by putting other elements into a structure from the Materials Project or the Crystallography Open Database and relaxing it with the learned potential PET-OMat"}, "values": {"static_permittivity": 22.0, "electronic_permittivity": 4.51, "ionic_permittivity": 17.5, "refractive_index": 2.12, "principal_refractive_indices": [2.067, 2.151, 2.151], "birefringence": 0.083, "reflectance_below_the_gap": 0.129, "electronic_polarisability_Å3_per_formula_unit": 13.4, "static_permittivity_tensor": [[21.3, 0, 0], [0, 21.3, 0], [0, 0, 23.5]], "electronic_permittivity_tensor": [[4.62, 0, 0], [0, 4.62, 0], [0, 0, 4.27]], "born_charges_e": [{"site": "Fe", "mean": 3.8, "tensor": [[4.12, 0, 0], [0, 4.12, 0], [0, 0, 3.14]]}, {"site": "Zr", "mean": 6.09, "tensor": [[5.8, 0, 0], [0, 5.8, 0], [0, 0, 6.65]]}, {"site": "Sb", "mean": 5.03, "tensor": [[5.38, 0, 0], [0, 5.38, 0], [0, 0, 4.33]]}, {"site": "O", "mean": -2.49, "tensor": [[-2.46, 0.2, -0.64], [0.16, -2.64, 0.96], [-0.69, 1.12, -2.35]]}], "infrared_active_frequencies_cm-1": [130, 202, 218, 275, 301, 334, 339, 386, 414, 451, 529, 546, 628], "permittivity_that_each_adds": [0.37, 3.7, 4.08, 0.11, 4.15, 0.39, 0.05, 1.47, 1.47, 0.84, 0.22, 0.46, 0.18], "other_optical_frequencies_cm-1": [424, 578, 738], "highest_polar_longitudinal_frequency_cm-1": 754}, "ground_state": {"method": "r²SCAN+U", "program": "dft", "energy_above_hull_meV_per_atom": 53, "magnetic_order": "antiferromagnetic"}, "notes_on_the_results": {"notes": ["Of the 17.5 that the ions add to the mean permittivity, 4.15 comes from the vibration at 301 cm⁻¹ (kinetic energy 74% O, 14% Sb and 11% Fe), 4.08 from that at 218 cm⁻¹ (73% Zr, 14% O and 11% Sb) and 3.70 from that at 202 cm⁻¹ (55% Zr and 43% O). The lowest vibration that adds 0.1 or more is at 130 cm⁻¹ (57% Fe and 37% Sb), and adds 0.37. The polar vibrations' mean frequency, weighted by what each adds and taken over inverse squares, is 252 cm⁻¹.", "The lowest optical vibration's kinetic energy is 57% Fe and 37% Sb, and the highest one's 100% O.", "For comparison, the crystal was relaxed again and calculated wholly in PBEsol, with a U of 3.5 eV on Fe. Its volume there is 0.3% smaller. Its gap on the k-mesh is then 1.91 eV. That gives a mean electronic permittivity of 5.56 and a static one of 25.0, with the lowest vibration at 120 cm⁻¹. That relaxation, and any run in PBEsol with phonons or Berry phases, count in this record's times, but not in its values."]}, "run_times": {"this_property": ["r²SCAN+U finite-difference Γ-point phonons with their ground state (18 atoms, 75 k-points, spin-polarised): 6.5 min on 16 vCPUs (Intel Xeon).", "r²SCAN+U single point with Berry-phase polarisation (18 atoms, 144 k-points, spin-polarised): 48 s on 4 vCPUs (Intel Xeon).", "r²SCAN+U single point with Berry-phase polarisation, 9 runs (18 atoms, 144 k-points, spin-polarised): 17 to 54 s each on 16 vCPUs, summing to 6.2 min.", "HSE06 single point (18 atoms, 32 k-points, spin-polarised): 28 s on 16 vCPUs (AMD EPYC).", "HSE06 DFPT permittivity and Born charges with their ground state (18 atoms, 32 k-points, further k-points of its own for the field's response, spin-polarised): 4.3 min on 32 vCPUs (Intel Xeon).", "PBEsol+U single point, 2 runs (18 atoms, spin-polarised): 21 s (48 k-points) and 44 s (256 k-points) on 4 vCPUs (Intel Xeon).", "PBEsol+U relaxation (18 atoms, 48 k-points, spin-polarised, 5 steps): 29 s on 4 vCPUs (Intel Xeon).", "PBEsol+U single point with band energies, 3 runs (18 atoms, 256 k-points, spin-polarised): from 21 s (bands at 52 k-points) to 46 s (bands at 25 k-points) on 16 vCPUs (Intel Xeon), summing to 89 s.", "PBEsol+U DFPT Γ-point phonons, permittivity and Born charges with their ground state (18 atoms, 75 k-points, further k-points of its own for the field's response, spin-polarised): 2.2 min on 16 vCPUs (Intel Xeon).", "Together these used 6.9 vCPU-hours."]}}